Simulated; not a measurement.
{"series": "Permittivity and gap: anatase TiO₂ with 4 Zn for Ti in 12 formula units, made neutral, in the lowest arrangement found, stress-free", "what_changes": "what makes it neutral", "about": "These values are gathered from the members' own records, and the series may have further members that aren't given here. A pair of members is compared in the methods that have both. The methods disagree on it if two put it in opposite orders, each by more than any stated margin, and it's otherwise too close to tell if one is within that margin. Signs are counted likewise. A percentage is null where the mean size is within the margin. Agreement between methods doesn't show that they're right.", "quantities": [{"quantity": "1000 over the mean static permittivity", "methods_and_checks": ["DFT in VASP at 0 K, in small ordered cells, from structures that the learned potential PET-MAD proposed. Each functional has its own relaxations. A ferroelectric cell's permittivity is that of one frozen domain. So a dopant or strain that makes it more polar can lower it here, and yet raise it at room temperature, by bringing the Curie point nearer. No such permittivity has a check against measurements. Of the checks against measurements that bear on such cells, r²SCAN+rVV10 passed 1 and missed 3, as the members' records say. It missed the check of changes with doping and alloying. A doped cell is one arrangement in one shape of cell, either of which can decide the sign of a change."], "members": [{"member": "8 Sb for Ti", "note": "As the cell repeats, its added Sb and Zn atoms form an endless network of sites under 4 Å apart. By formal charges, its ions' shifts give a polarisation in µC/cm² of 2 in r²SCAN+rVV10, 2.1 in PBEsol and 2.1 in the LDA. Its own record lists a doubt.", "r²SCAN+rVV10": 94.2, "PBEsol": 87.0, "LDA": 92.0}, {"member": "8 Ta for Ti", "note": "As the cell repeats, its added Ta and Zn atoms form an endless network of sites under 4 Å apart.", "r²SCAN+rVV10": 48.1, "PBEsol": 46.2, "LDA": 50.3}], "agreement": {"margin": 0.7, "all methods": {"on_each_member's_sign": {"agree": 2, "disagree": 0}, "on_each_pair's_order": {"agree": 1, "disagree": 0}}, "PBEsol against r²SCAN+rVV10": {"on_each_member's_sign": {"agree": 2, "disagree": 0}, "on_each_pair's_order": {"agree": 1, "disagree": 0}, "mean_difference": -4.55, "mean_absolute_difference_as_percent_of_the_mean_size": 6.4, "mean_absolute_difference_in_changes_between_members_as_percent_of_their_mean_size": 11.5}, "LDA against r²SCAN+rVV10": {"on_each_member's_sign": {"agree": 2, "disagree": 0}, "on_each_pair's_order": {"agree": 1, "disagree": 0}, "mean_difference": 0.0, "mean_absolute_difference_as_percent_of_the_mean_size": 3.1, "mean_absolute_difference_in_changes_between_members_as_percent_of_their_mean_size": 9.5}}}, {"quantity": "the permittivity between fields of ±1 MV/cm along the most polarisable axis", "methods_and_checks": ["DFT in VASP at 0 K, in small ordered cells, from structures that the learned potential PET-MAD proposed. Each functional has its own relaxations. Of the checks against measurements that bear on such cells, r²SCAN+rVV10 passed none and missed 1, as the members' records say. A doped cell is one arrangement in one shape of cell, either of which can decide the sign of a change."], "members": [{"member": "8 Sb for Ti", "note": "As the cell repeats, its added Sb and Zn atoms form an endless network of sites under 4 Å apart. Its own record lists a doubt.", "r²SCAN+rVV10": 11.2, "PBEsol": 12.4, "LDA": 11.5}, {"member": "8 Ta for Ti", "note": "As the cell repeats, its added Ta and Zn atoms form an endless network of sites under 4 Å apart.", "r²SCAN+rVV10": 25.4, "PBEsol": 26.7, "LDA": 24.2}], "agreement": {"margin": 0.7, "all methods": {"on_each_member's_sign": {"agree": 2, "disagree": 0}, "on_each_pair's_order": {"agree": 1, "disagree": 0}}, "PBEsol against r²SCAN+rVV10": {"on_each_member's_sign": {"agree": 2, "disagree": 0}, "on_each_pair's_order": {"agree": 1, "disagree": 0}, "mean_difference": 1.25, "mean_absolute_difference_as_percent_of_the_mean_size": 6.8, "mean_absolute_difference_in_changes_between_members_as_percent_of_their_mean_size": 0.7}, "LDA against r²SCAN+rVV10": {"on_each_member's_sign": {"agree": 2, "disagree": 0}, "on_each_pair's_order": {"agree": 1, "disagree": 0}, "mean_difference": -0.45, "mean_absolute_difference_as_percent_of_the_mean_size": 4.1, "mean_absolute_difference_in_changes_between_members_as_percent_of_their_mean_size": 10.6}}}, {"quantity": "the gap, in eV", "methods_and_checks": ["DFT in VASP at 0 K, in small ordered cells, from structures that the learned potential PET-MAD proposed. Each functional has its own relaxations, but for the hybrids and any G₀W₀, which are on the r²SCAN+rVV10 structures. Of the checks against measurements that bear on such cells, HSE06 passed 1 and missed none, as the members' records say. A doped cell is one arrangement in one shape of cell, either of which can decide the sign of a change."], "members": [{"member": "8 Sb for Ti", "note": "As the cell repeats, its added Sb and Zn atoms form an endless network of sites under 4 Å apart. Its own record lists a doubt.", "r²SCAN+rVV10": 1.26, "PBEsol": 0.6, "LDA": 0.73, "HSE06": 2.36, "dielectric-dependent hybrid": 2.83}, {"member": "8 Ta for Ti", "note": "As the cell repeats, its added Ta and Zn atoms form an endless network of sites under 4 Å apart.", "r²SCAN+rVV10": 3.26, "PBEsol": 2.85, "LDA": 2.74, "HSE06": 4.41, "dielectric-dependent hybrid": 4.77}], "agreement": {"margin": 0.02, "all methods": {"on_each_member's_sign": {"agree": 2, "disagree": 0}, "on_each_pair's_order": {"agree": 1, "disagree": 0}}, "PBEsol against r²SCAN+rVV10": {"on_each_member's_sign": {"agree": 2, "disagree": 0}, "on_each_pair's_order": {"agree": 1, "disagree": 0}, "mean_difference": -0.535, "mean_absolute_difference_as_percent_of_the_mean_size": 23.7, "mean_absolute_difference_in_changes_between_members_as_percent_of_their_mean_size": 12.5}, "LDA against r²SCAN+rVV10": {"on_each_member's_sign": {"agree": 2, "disagree": 0}, "on_each_pair's_order": {"agree": 1, "disagree": 0}, "mean_difference": -0.525, "mean_absolute_difference_as_percent_of_the_mean_size": 23.2, "mean_absolute_difference_in_changes_between_members_as_percent_of_their_mean_size": 0.5}, "HSE06 against r²SCAN+rVV10": {"on_each_member's_sign": {"agree": 2, "disagree": 0}, "on_each_pair's_order": {"agree": 1, "disagree": 0}, "mean_difference": 1.12, "mean_absolute_difference_as_percent_of_the_mean_size": 49.8, "mean_absolute_difference_in_changes_between_members_as_percent_of_their_mean_size": 2.5}, "dielectric-dependent hybrid against r²SCAN+rVV10": {"on_each_member's_sign": {"agree": 2, "disagree": 0}, "on_each_pair's_order": {"agree": 1, "disagree": 0}, "mean_difference": 1.54, "mean_absolute_difference_as_percent_of_the_mean_size": 68.1, "mean_absolute_difference_in_changes_between_members_as_percent_of_their_mean_size": 3.0}}}]}